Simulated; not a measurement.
{"formula": "Cs2Pb2Si2O7", "space_group": "P-3m1", "property": "spin–orbit splittings at the band edges", "method": {"name": "r²SCAN with spin–orbit coupling", "program": "dft", "known_error": "In our tests on 11 semiconductors with no atom heavier than tellurium, r²SCAN's split-off energies were typically 5% under the measured ones (in Carrier and Wei, arXiv:cond-mat/0403409), while its gaps are usually too narrow, and its spin splittings have had only one test against measurement (Sakano et al., arXiv:1205.3005)."}, "notes": ["The bands, and so the gap, were made self-consistent with spin–orbit coupling, with no atom moved.", "The crystal has an inversion, which with time reversal keeps every level twofold, so no band's spins are split.", "Coordinates of k are in the reciprocal axes of the conventional cell.", "The remaining notes are on the crystal's structure and ground state.", "The gap in r²SCAN is typically 20 to 30% too narrow, by our tests."], "structure": {"cell": {"a": 5.788, "c": 8.406}, "sites": [["Cs", "2d", "1/3", "2/3", 0.4044], ["Pb", "2d", "1/3", "2/3", 0.8942], ["Si", "2c", 0, 0, 0.1967], ["O", "1a", 0, 0, 0], ["O", "6i", 0.1542, 0.8458, 0.7419]], "relaxed_in": "r²SCAN", "starting_structure": "a calculated one, made by putting other elements into a structure from the Materials Project or the Crystallography Open Database and relaxing it with the learned potential PET-OMat"}, "values": {"r²SCAN_gap_without_the_coupling_eV": 3.79, "r²SCAN_gap_with_the_coupling_eV": 3.7, "valence_top_at": "near k = (0.27, 0.27, 0.5)", "conduction_bottom_at": "K", "valence_spin_splitting_meV": 0, "valence_spin_splitting_coefficient_α_eV_Å": 0, "conduction_spin_splitting_meV": 0, "conduction_spin_splitting_coefficient_α_eV_Å": 0}, "ground_state": {"method": "r²SCAN", "program": "dft", "energy_above_hull_meV_per_atom": 0, "magnetic_order": "none"}, "notes_on_the_results": {"notes": ["Without the coupling, neither edge is a threefold level that lies clear of the other bands, so no split-off energy is given."]}, "run_times": {"this_property": ["r²SCAN+SOC single point with band energies (13 atoms, 48 k-points, with a search for the band edges over many further k-points): 6 s on 16 vCPUs (AMD EPYC)."]}}